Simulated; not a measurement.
{"formula": "In7GaP8", "space_group": "F-43m", "property": "point defect", "of": {"defect": "C on P's site", "site": ["P", "16e", 0.875, 0.875, 0.875]}, "method": {"name": "r²SCAN+rVV10 supercell at one k-point, searched from several starting structures in PBEsol, corrected for its size, and set against HSE06's band edges", "program": "VASP 6.6.1, with our DFT code for the band edges and the permittivity, and pydefect 0.10.1 for the correction", "known_error": "Twenty-four acceptors' levels were 0.26 eV from measured ones on average, and mostly too deep; formation energies were 0.5 eV off for Schottky and Frenkel pairs, nearly all in halides, and a like calculation of neutral oxygen vacancies was 0.8 eV off."}, "notes": ["Charges from +1 to −1 were calculated, in a supercell of 64 atoms whose images lie 11.7 Å apart. There, at one mean-value k-point, away from Γ, VASP relaxed nine defect structures with PBEsol, and then, with r²SCAN+rVV10, the best at each charge that the defect held. A relaxation stops, often at its first step in the second functional, once it is predicted to gain under 4 meV more in the first or 8 meV in the second, and that gain is counted. One that runs out of steps may have up to 50 meV left. The size correction (after Kumagai and Oba) uses a static permittivity of 12.5. Of two sites it is on the one that is lowest at a charge of −1, by 0.18 eV in PBEsol. Its other charges were started only there, and on another site its levels may differ.", "Only the nearest neighbours are listed, so longer bonds may be left out."], "caution": "Some of these results are doubtful; see the notes after them.", "structure": {"cell": {"a": 11.661}, "sites": [["In", "4a", 0, 0, 0], ["In", "24g", 0.0004, 0.25, 0.25], ["Ga", "4b", 0.5, 0.5, 0.5], ["P", "16e", 0.3804, 0.3804, 0.3804], ["P", "16e", 0.875, 0.875, 0.875]], "relaxed_in": "r²SCAN+rVV10", "starting_structure": "an ordered model of a disordered alloy, made by putting other elements into a structure from the Materials Project or the Crystallography Open Database and relaxing it with the learned potential PET-OMat"}, "values": {"host_band_gap_eV": 1.41, "stable_charges": [0, -1], "transition_levels": [{"charges": "0/-1", "above_valence_band_eV": 0.05, "below_conduction_band_eV": 1.36, "kind": "shallow acceptor"}], "formation_energy_with_fermi_level_at_valence_band_top_eV": {"0": 2.9, "-1": 2.95}, "formation_energy_with_fermi_level_in_mid_gap_eV": 2.24, "growth_for_these_energies": {"favours_the_defect": "most", "chemical_potentials_from_elements_at_0_K_eV": {"C": 0.0, "P": -0.7}, "in_equilibrium_with": ["the phases into which the crystal would decompose, in its place", "elemental C", "elemental In", "solid GaP from the Materials Project"]}}, "ground_state": {"method": "r²SCAN+rVV10", "program": "our DFT code", "energy_above_hull_meV_per_atom": 14, "magnetic_order": "none"}, "notes_on_the_results": {"notes": ["Aligned by the mean electrostatic potential, HSE06's valence-band top lies 0.23 eV below r²SCAN+rVV10's, and its conduction-band bottom 0.15 eV above r²SCAN+rVV10's, whose gap is 1.02 eV with the supercell's settings. Unless it is said below, a deep level stays put while those edges move, so its depth changes by that edge's shift.", "The level (0/−1) is shallow: no deeper state of its hole was found by a search that began in PBEsol, and a hydrogen-like model with a calculated band mass of 0.56 free-electron masses binds it by roughly 0.049 eV.", "At a charge of −1, it has 4 In at 2.21 Å, where P had 4 In at 2.53 Å.", "These energies put the crystal 14 meV per atom above its competing phases of other formulas, which is within the functional's error, so it is taken as level with them, which narrows the chemical potentials' range or fixes them.", "With the Fermi level at the valence-band top, the formation energy is 4.12 eV at a charge of +1. By these runs that charge is never stable, and in a larger cell the defect may not keep it.", "The remaining notes are on the crystal's structure and ground state.", "At its size, the gap in r²SCAN+rVV10 is typically 20 to 40% too narrow, by our tests, and can be under half the real one."]}, "run_times": {"this_property": ["Our DFT code, r²SCAN single point, 2 runs (16 atoms): 5 s (3×3×3 k-mesh) and 8 s (5×5×5 k-mesh) on 4 vCPUs (AMD EPYC).", "Our DFT code, r²SCAN single point with band energies, 3 runs (16 atoms): from 6 s (3×3×3 k-mesh, bands at 2 k-points) to 12 s (3×3×3 k-mesh, bands at 22 k-points) on 4 vCPUs (AMD EPYC), summing to 28 s.", "Our DFT code, HSE06 single point (16 atoms, 4×4×4 k-mesh): 46 s on 16 vCPUs (AMD EPYC).", "Our DFT code, r²SCAN DFPT Γ-point phonons, permittivity and Born charges with their ground state (16 atoms, 4×4×4 k-mesh, 6×6×6 k-mesh for the density and further k-points of its own for the field's response): 83 s on 16 vCPUs (AMD EPYC).", "pydefect, finite-size charge corrections, 8 runs: 2 to 3 s each on 4 vCPUs (AMD EPYC), summing to 19 s.", "Its runs, timed or not, include those on the perfect crystal, and any on an element, but not those behind its hull of competing phases."]}}